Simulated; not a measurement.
{"formula": "Zr6VSb2", "space_group": "P-62m", "property": "altermagnetism and spin splitting", "method": {"name": "r²SCAN", "program": "dft", "known_error": "Its classing of a given order agreed with a second analysis for all 137 antiferromagnets in our tests, so it is as sure as the calculated order and structure."}, "notes": ["The values leave out spin–orbit coupling.", "The remaining notes are on the crystal's structure and ground state.", "r²SCAN can give a metal moments that are too large, or that the real one lacks, and can choose the wrong order."], "caution": "The crystal's structure or ground state is in some doubt; see the notes after the results.", "structure": {"cell": {"a": 7.779, "c": 3.777}, "sites": [["Zr", "3f", 0.4016, 0, 0], ["Zr", "3g", 0.7561, 0, 0.5], ["V", "1a", 0, 0, 0], ["Sb", "2d", "1/3", "2/3", 0.5]], "relaxed_in": "r²SCAN", "starting_structure": "a calculated one from the Alexandria database"}, "values": {"is_altermagnet": false, "largest_spin_moment_within_a_sphere_μB": 1.31}, "ground_state": {"method": "r²SCAN", "program": "dft", "energy_above_hull_meV_per_atom": 18, "magnetic_order": "antiferromagnetic"}, "notes_on_the_results": {"notes": ["In the calculated order, spins are opposed in all of the V–V pairs at 3.78 Å. The real crystal's pattern can be another.", "It isn't an altermagnet, since a translation takes one spin's atoms to the other's, which makes the two spins' bands the same at every k-point. None of the orders that were searched is one.", "The remaining notes are on the crystal's structure and ground state.", "In its magnetic order, a distortion strains the crystal by up to 0.5% and shifts atoms by up to 0.05 Å, which is averaged out in the structure that is given."]}}